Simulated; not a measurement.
{"material": "amorphous Ge₂₉S₆₄Te₇", "nominal_atomic_percent": {"Ge": 29.0, "S": 64.0, "Te": 7.0}, "how_its_cells_were_made": "A learned potential (a NEP) cooled 6 melts of about 100 atoms (starting temperature 1200 K) at 0.7 K/ps, under 0.3 GPa, and another, PET-MAD, annealed them. VASP, in r²SCAN+rVV10 without spin, then relaxed each glass's atoms and volume at 0 K. The melts were cooled under a load, which was chosen to bring six trial glasses near their measured densities. So fast a quench leaves more disorder than a real glass has, and the composition may really crystallise or unmix.", "cell": "Number 4 of 6. One cell's values scatter about the glass's.", "atoms_in_the_cell": {"Ge": 29, "S": 64, "Te": 7}, "structure": {"method": "A learned potential's quench, last relaxed in r²SCAN+rVV10 by our DFT code.", "cubic_cell_side_angstrom": 14.341, "positions_angstrom": {"Ge": [[13.46, 1.38, 12.1], [0.84, 7.98, 4.29], [2.48, 2.1, 4.12], [0.49, 10.53, 2.84], [7.62, 12.61, 8.58], [11.09, 6.17, 9.32], [13.4, 5.05, 11.39], [10.23, 0.38, 2.61], [9.1, 3.6, 2.5], [2.52, 8.69, 10.25], [1.57, 13.68, 3.72], [7.64, 3.91, 7.3], [12.78, 12.15, 11.22], [6.5, 9.93, 7.15], [1.21, 13.96, 10.21], [7.96, 9.4, 3.82], [12.63, 13.09, 3.07], [7.08, 1.18, 1.1], [2.54, 2.08, 11.92], [0.19, 4.58, 4.33], [3.19, 8.63, 6.79], [8.26, 4.59, 10.71], [1.89, 11.33, 8.24], [6.67, 7.86, 1.05], [12.32, 4.57, 1.85], [5.88, 2.72, 12.4], [9.84, 6.94, 2.26], [13.08, 8.49, 11.18], [7.73, 1.48, 9.72]], "S": [[6.24, 4.49, 5.8], [7.22, 3.41, 1.34], [1.58, 13.49, 8.05], [13.88, 6.5, 5.28], [8.06, 13.72, 10.44], [7.69, 1.63, 7.53], [9.74, 6.21, 11.11], [9.14, 5.44, 3.74], [0.98, 1.17, 13.27], [1.8, 7.76, 8.34], [4.09, 7.56, 11.32], [5.25, 8.11, 7.44], [8.59, 6.89, 0.41], [12.35, 0.64, 1.94], [7.04, 4.62, 12.57], [13.18, 11.45, 1.66], [13.89, 1.1, 9.92], [3.12, 0.16, 5.09], [14.21, 9.9, 4.88], [10.56, 12.88, 3.85], [0.86, 8.96, 11.72], [9.06, 0.15, 0.77], [0.97, 8.47, 2.08], [2.31, 11.83, 2.73], [13.99, 13.26, 4.82], [1.45, 5.09, 2.57], [1.24, 5.45, 11.39], [3.88, 3.12, 13.36], [3.33, 10.73, 9.83], [5.67, 2.18, 10.25], [10.23, 6.13, 7.26], [14.17, 10.36, 8.38], [8.31, 9.14, 6.05], [2.97, 7.56, 4.87], [1.31, 1.15, 2.45], [6.55, 0.81, 13.28], [6.42, 7.91, 3.28], [11.99, 6.77, 1.74], [0.65, 12.25, 11.5], [5.83, 10.95, 1.82], [9.28, 12.75, 7.03], [7.24, 10.49, 9.17], [12.34, 8.04, 9.13], [5.84, 0.24, 2.62], [1.26, 3.19, 5.69], [12.62, 3.39, 12.71], [7.42, 11.44, 3.03], [6.62, 9.95, 0.21], [9.36, 2.65, 10.64], [12.59, 4.52, 9.39], [11.95, 10.23, 12.04], [10.03, 8.96, 3.17], [9.45, 1.95, 3.98], [6.0, 11.84, 6.03], [9.9, 4.12, 7.04], [12.61, 6.8, 12.56], [4.99, 6.49, 0.36], [5.67, 13.14, 7.59], [3.24, 0.29, 10.77], [10.61, 3.55, 0.86], [4.17, 3.32, 3.36], [6.97, 5.15, 9.01], [2.84, 10.77, 6.34], [12.58, 3.66, 3.86]], "Te": [[0.2, 4.22, 0.62], [12.66, 12.24, 8.49], [10.49, 10.73, 7.36], [3.26, 7.74, 13.69], [2.09, 3.73, 9.98], [11.61, 13.99, 12.63], [5.98, 2.16, 4.39]]}}, "density": {"method": "The volume that VASP's r²SCAN+rVV10 gave after the learned potential's quench.", "known_error": "It was about 4% under the measured density in 32 chalcogenide glasses and films.", "g_per_cm3": 2.84}, "thermal_conductivity": {"method": "Calculated by the harmonic theory of Allen and Feldman, in r²SCAN+rVV10 without spin, by our plane-wave PAW DFT code. That relaxed the cell's atoms again at its volume, to 0.003 eV/Å, and found its force constants by perturbation theory, at 300 eV and Γ. They were interpolated to 4×4×4 wavevectors, with the long-ranged forces of the Born charges. A mode's diffusivity sums its couplings to the others by the heat flux, and we gave that sum's delta function a Gaussian's standard deviation of 0.58 meV, which is four spacings of the lower half of the modes. The modes have Bose–Einstein statistics, and the structure is frozen at every temperature. Anharmonicity, the long free paths of sound waves, any electrons' heat and a film's interfaces are left out.", "known_error": "It usually reads low, and it failed its check on changes. For about 35 chalcogenide glasses and films at room temperature, it gave a median of about 0.75 of the measured value, and 0.6 to 1.15 for eight in ten. Most bulk selenides read about 0.7, as did Ge₂Sb₂Te₅, the best-measured film, while one laboratory's films and two Te-rich glasses mostly read high. It followed the changes among bulk Ge–Ga–Se glasses, but among like tellurides it did worse than assuming none. Other temperatures are unchecked, and many such glasses soften or crystallise below 600 K.", "at_300_k_w_per_m_k": 0.195, "along_x_y_and_z_at_300_k_w_per_m_k": [0.212, 0.233, 0.141], "by_temperature_w_per_m_k": {"100 K": 0.155, "150 K": 0.174, "200 K": 0.185, "250 K": 0.191, "300 K": 0.195, "400 K": 0.2, "500 K": 0.202, "600 K": 0.203}}, "dielectric_response": {"method": "Perturbation theory in r²SCAN+rVV10 by our DFT code, on one shifted k-point, with the ions' part from the harmonic modes at Γ. One soft mode can dominate that part in a cell.", "known_error": "These weren't checked against measurements, and defect levels in a quenched cell's gap can inflate them. In 99 chalcogenide cells the electronic constant was a median 6% above that of a method in VASP, and the static one 9%.", "electronic_dielectric_constant": 4.76, "static_dielectric_constant": 7.29, "mean_born_charges_e": {"Ge": 2.52, "S": -1.22, "Te": 0.74}}, "run_times": ["r²SCAN+rVV10 relaxation, perturbation theory with a field and Allen–Feldman sums in our DFT code (100 atoms): 620 s on 16 vCPUs (AMD EPYC)."]}